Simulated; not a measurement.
{"defect": "one of the stack's own Si–Si bonds", "passivant": "H and OH", "place": "1.0 Å into the Si from interface 1, Si(001) under Si₄O₅N₂", "stack": "Si₄O₅N₂ on Si(001)", "series": ["the passivants of one bond (at Si109–Si110, one of the stack's own Si–Si bonds) in a stack of Si₄O₅N₂ on Si(001), by the passivant"], "model": "The clean cell has 236 atoms and is 11.5 × 11.5 Å in the plane. It repeats 18 Å of Si and 11 Å of amorphous Si₄O₅N₂, with no vacuum. In the plane the Si has r²SCAN's lattice constant (a = 5.444 Å). The film is one small, fully bonded network of about 2.4 g/cm³, which stands in for the glass. The channel's atoms with one, two and three bonds to O or N number 4, 4 and 1 at interface 1, and 4, 5 and 3 at interface 2. The cell is one of 48 networks that were annealed by switching bonds under a model of springs, with six H atoms on chosen sorts of site. The learned potential PET-MAD relaxed the lowest, and r²SCAN chose among eight for a low energy, a clean gap, a small field in the channel and a usual density. The cell was aged until 47 anneals and pushes with PET-MAD proposed nothing that r²SCAN put 0.01 eV lower. r²SCAN then relaxed its atoms and its period. A real interface has many local structures, and this is only one.", "method": "Plane-wave PAW DFT in our DFT code, with waves that fade out about a cutoff of 510 eV and end at 561, the one k-point (¼, ¼, ¼) and 0.01 eV of Gaussian smearing. The meta-GGA r²SCAN and the screened hybrid HSE06 each relaxed all the atoms, at a fixed lattice. The learned potential PET-MAD, which knows no charge, relaxed 44 starts of the bare defect and 62 with the passivant, and proposed their forms. Rough neutral single points, and then the relaxed states' orbitals, suggested which charges could be stable with the Fermi level between about -1.6 and 2.7 eV on HSE06's scale below. No charge past ±4 was tried, nor past ±2 in a cell that differs from the clean one only by an O atom or an added H. r²SCAN relaxed the likeliest forms, and any that were built by rule, with the charge +2, +1 or 0 when bare and +2, +1 or 0 with the passivant. In each charge that the bare defect or the passivated one held, it also relaxed any new form among the lowest two that another learned potential found from those forms and 32 or more distortions. For the bare and the passivated defect that search had two rounds, whose starts and forms are counted together, repeats included. The second had more and other distortions, and handed up to twice as many forms to r²SCAN. HSE06 relaxed the lowest of them, and further starts. Each charge's lowest state was then solved again with a free spin and a search for lower electronic states. A charge counts only if it stays at the defect, and its periodic images are removed by this study's own solution of Komsa and Pasquarello's model for layered dielectrics. The single points are only of the charges that HSE06 holds. So small a cell can't show a shallow level. A layer's band edges are calculated apart, in the same functional on a k-mesh, and lined up by the potential at its inner atoms. They are the bulk material's, and lack a thin layer's confinement, though a monolayer's are those of the lone sheet. A crystal's have r²SCAN's shift from spin–orbit coupling, which nothing else has, and a glass's lie in the tails of its bands. No energy has vibrations or temperature.", "known_errors": "Against 10 measured activation energies of H₂'s reaction with dangling bonds and of the H's loss, with zero-point terms, HSE06 was 0.35 eV off on average (16% of their size). That missed our marks, but beat predicting no change between like cases. The others' mean misses were: HISS 0.36 eV (17%), r²SCAN 0.39 eV (18%). At the Si and Ge of a channel, its barriers counted from H₂ in the gas were on average 0.33 eV too low (21%), and its energies to free an H atom 0.48 eV too high (18%). Some of the measured barriers count from H₂ dissolved in the oxide, which could move that first error by 0.1 eV (6%) either way. Those are all in Si, SiGe, SiC or SiO₂, and no other material's, passivant's or step's energy was checked. r²SCAN's anharmonic X–H stretches were on average 2.6% from 12 measured ones, some of them on free surfaces. That failed our check, as it did no better between like cases than predicting no change. Against 10 measured levels of dangling bonds at Si and SiC under SiO₂, HSE06 was 0.58 eV off on average (28% of the gap). That failed our check, as it did no better between like cases than predicting no change. On Si its +1/0 levels were on average 0.31 eV too low (28%), and its 0/−1 levels 0.13 eV too high (12%). On SiC those of a C adatom over a second-layer C, which may not be the measured centre, were 2.01 eV too high (62%). Against 46 measured levels of main-group defects in bulk crystals, placed in the middle of such stacks' channels, HSE06 gave a value for 43, and was 0.13 eV off on average (7% of the gap). That missed our marks, but beat predicting no change between like cases. Against 24 measured levels of transition metals placed likewise, HSE06 was 0.18 eV off on average (13% of the gap). That passed our check. Against 9 measured levels in insulators, which are less surely assigned, HSE06 gave a value for 7, and was 0.54 eV off on average (8% of the insulator's calculated gap), mostly too low. That missed our marks, but beat predicting no change between like cases. Against 36 measured valence offsets at insulators, HSE06 was 0.73 eV off on average (36% of their size), mostly too low. That missed our marks, but beat predicting no change between like cases. HSE06's isotropic hyperfine couplings were a median of 22% from 9 measured ones. That missed our marks, but beat predicting no change between like cases. A 4×4 k-mesh moved r²SCAN's formation energies of seven defects by up to 0.03 eV (about 1%) in a stack on Si that is 12 Å wide, and a Si vacancy's by 0.18 eV (about 5%) in one of 11 Å. The search for forms had one round unless the method says two, and it can miss a lower one, above all in a glass. After one round, a harder search put some charge over 0.1 eV lower in r²SCAN in 18 of 70 random defects, by 0.55 eV on average (19% of those formation energies) and up to 1.3. After two, a third round did so in 8 of 50 others, by 0.47 eV on average (23% of those formation energies) and up to 1.0. A state with fewer than two unpaired electrons had our DFT code's light search for lower electronic states, and its standard one lowered none of 180 such states. In 139 defects, VASP's r²SCAN levels on the same structures differed by 0.02 eV on average (0.8% of the first layer's HSE06 gap). In 73 cases drawn at random, a wider search from another seed found a passivated form over 0.1 eV lower in r²SCAN for 21, by up to 3.44 eV (74% of its binding energy). In 69 cases, VASP's r²SCAN binding energy on the same structures differed by 0.03 eV on average (0.5%).", "notes": ["In each charge the search preferred forms in which each group stays whole. One with other bonds can be lower.", "Bare: At a level outside the gap of Si, one of the two charges would in time give its carrier to those bands. It stays at the defect here, since this thin cell's gap is wider or its own atoms hold it.", "With the passivant: Other charges were tried only in r²SCAN, which gave none that HSE06 took up. This cell can't show a shallow level."], "conventions": "Edges, levels and orbitals count from each functional's own valence edge of Si, where that layer comes nearest to the bare defect. A built-in field makes that edge vary with depth, which moves any energy that changes the charge. A binding energy is what it takes to remove the passivant, and a reaction energy is negative where passivation gives energy off. An energy at an edge or at mid-gap has the Fermi level there in Si, and each defect in its lowest held charge. Atoms keep their numbers in the clean stack, added ones follow those, and z runs across the layers. Each near atom is at its periodic image nearest the defect, so a bond may cross the cell's edge. An IAO charge is an atom's charge in our DFT code's intrinsic atomic orbitals.", "band_edges_eV": {"HSE06": {"Si": {"valence": 0.0, "conduction": 1.13}, "amorphous Si₄O₅N₂": {"valence": -2.5, "conduction": 3.51}}, "HISS": {"Si": {"valence": 0.0, "conduction": 1.41}, "amorphous Si₄O₅N₂": {"valence": -2.82, "conduction": 4.04}}, "TASK": {"Si": {"valence": 0.0, "conduction": 1.0}, "amorphous Si₄O₅N₂": {"valence": -2.38, "conduction": 4.25}}, "r²SCAN": {"Si": {"valence": 0.0, "conduction": 0.76}, "amorphous Si₄O₅N₂": {"valence": -2.1, "conduction": 2.94}}, "G₀W₀ from HSE06, in the bulk crystal, on HSE06's scale, with no like correction to the defect's levels": {"known_error": "G₀W₀'s edges aren't shown to be better than the hybrids'. It has no vertex terms or vibrations, its gap of Si is 1.41 eV, or 26% over the 1.12 measured at room temperature, and a start from r²SCAN made seven crystals' gaps 6 to 15% narrower.", "Si": {"valence": -0.55, "conduction": 0.86}}}, "binding_energy_eV": {"against a free H atom and a free OH radical": {"with both in charge 0": {"HSE06": 5.8, "HISS": 6.0, "r²SCAN": 6.06}, "at the valence edge": {"HSE06": 5.8, "HISS": 6.0, "r²SCAN": 6.06}, "at mid-gap": {"HSE06": 5.8, "HISS": 6.0, "r²SCAN": 6.06}, "at the conduction edge": {"HSE06": 5.8, "HISS": 6.0, "r²SCAN": 6.06}}}, "reaction_energy_at_mid-gap_eV": {"exchanging atoms with H₂ molecules and O₂ molecules": {"HSE06": -3.14, "HISS": -3.51, "r²SCAN": -3.27}, "from H₂O": {"HSE06": -0.53, "HISS": -0.75, "r²SCAN": -0.79}}, "effect on the gap of Si": {"bare, it is neutral across the gap; with the passivant, it is neutral across the gap": ["HSE06", "HISS", "r²SCAN"]}, "lowest_held_charges_as_the_Fermi_level_rises_through_that_gap": {"bare": {"HSE06": ["0"], "HISS": ["0"], "TASK": ["0"], "r²SCAN": ["0"]}, "passivated": {"HSE06": ["0"], "HISS": ["0"], "r²SCAN": ["0"]}}, "charge_transition_levels_eV": {"bare": {"+2/0": {"HSE06": -0.66, "HISS": -0.54, "TASK": -1.04, "r²SCAN": -0.81}}, "passivated": "No deep level was found."}, "agreement_of_the_functionals": {"spread_of_the_binding_energy_at_mid-gap": "0.26 eV, or 4% of HSE06's binding energy", "all_give_the_reaction_with_the_elements_one_sign": true, "all_give_one_effect_on_the_gap": true}, "bare_at_mid-gap_in_HSE06": [{"charge": "0", "net_spin_moment_mu_B": 0, "atoms": [{"atom": "Si109", "bonds_angstrom": {"O222": 1.649, "Si105": 2.386, "Si100": 2.439, "Si110": 2.507}, "bond_angles_degrees": [102.0, 105.7, 106.0, 107.1, 116.7, 117.7], "iao_charge": 0.55, "iao_charge_in_the_clean_stack": 0.55}, {"atom": "Si110", "bonds_angstrom": {"O224": 1.648, "Si101": 2.339, "Si102": 2.379, "Si109": 2.507}, "bond_angles_degrees": [102.0, 104.2, 105.6, 110.6, 111.3, 122.6], "iao_charge": 0.55, "iao_charge_in_the_clean_stack": 0.55}], "distances_across_the_defect_angstrom": {"Si109–Si110": 2.51}, "largest_move_of_a_host_atom_angstrom": {"within 5 Å": 0.0, "beyond": 0.01}, "included_correction_for_periodic_images_eV": 0.0}], "passivated_in_HSE06": [{"charge": "0", "net_spin_moment_mu_B": 0, "atoms": [{"atom": "H237", "bonds_angstrom": {"Si112": 1.5}, "iao_charge": -0.12}, {"atom": "O238", "bonds_angstrom": {"H239": 0.969, "Si110": 1.665}, "bond_angles_degrees": [110.1], "iao_charge": -0.81}, {"atom": "H239", "bonds_angstrom": {"O238": 0.969}, "iao_charge": 0.39}, {"atom": "Si109", "bonds_angstrom": {"H119": 1.515, "O222": 1.647, "Si105": 2.34, "Si100": 2.385}, "bond_angles_degrees": [95.5, 98.7, 99.2, 112.9, 114.4, 127.3], "iao_charge": 0.73, "iao_charge_in_the_clean_stack": 0.55}, {"atom": "Si110", "bonds_angstrom": {"O224": 1.629, "O238": 1.665, "Si101": 2.319, "Si102": 2.369}, "bond_angles_degrees": [101.0, 103.6, 105.0, 107.5, 115.2, 121.9], "iao_charge": 1.03, "iao_charge_in_the_clean_stack": 0.55}, {"atom": "Si112", "bonds_angstrom": {"H237": 1.5, "Si103": 2.324, "Si104": 2.338, "Si118": 2.383}, "bond_angles_degrees": [92.9, 99.5, 99.5, 114.8, 118.2, 122.1], "iao_charge": 0.02, "iao_charge_in_the_clean_stack": -0.01}, {"atom": "H119", "bonds_angstrom": {"Si109": 1.515}, "iao_charge": -0.19, "iao_charge_in_the_clean_stack": -0.1}], "distances_across_the_defect_angstrom": {"Si109–Si110": 3.92}, "new_bonds_angstrom": {"Si109–H119": 1.52, "Si110–O238": 1.67, "Si112–H237": 1.5, "O238–H239": 0.97}, "broken_bonds_angstrom": {"Si109–Si110": 3.92, "Si112–H119": 2.24}, "largest_move_of_a_host_atom_angstrom": {"within 5 Å": 1.03, "beyond": 0.12}, "included_correction_for_periodic_images_eV": 0.0, "near_atoms_angstrom": {"H237": [0.36, 1.06, -0.29], "O224": [-0.33, -0.62, 1.06], "Si110": [0.05, -1.34, -0.35], "Si169": [0.22, -0.2, 2.5], "Si112": [0.2, 2.55, -0.24], "Si101": [-1.78, -1.11, -1.76], "Si102": [2.16, -1.04, -1.38], "O238": [0.01, -2.94, 0.09], "O223": [1.83, 0.07, 2.31], "H239": [-0.59, -3.07, 0.84], "Si118": [0.26, 2.88, 2.12], "Si103": [-1.76, 2.76, -1.46], "Si94": [2.15, 0.92, -2.75], "O206": [-0.2, -1.51, 3.46], "Si104": [2.16, 2.92, -1.46], "O231": [-1.96, -3.12, 2.2], "Si178": [-3.42, -2.59, 1.69], "Si176": [-1.12, -2.9, 3.59], "H119": [0.19, 4.78, -0.34], "O222": [0.41, -5.05, 1.33], "Si109": [0.17, -5.25, -0.29], "Si105": [2.08, -4.83, -1.56], "Si100": [-1.88, -5.01, -1.48], "O191": [-0.26, -4.33, 3.71], "Si180": [0.34, -5.63, 2.83]}}], "hydrogen's_vibrations_in_r²SCAN": {"charge": "0", "stretches_with_only_that_bond's_atoms_moving_per_cm": [{"bond": "Si112–H237", "length_angstrom": 1.499, "with_H": {"harmonic": 2125, "anharmonic_fundamental": 2051}, "with_D": {"harmonic": 1529, "anharmonic_fundamental": 1490}}, {"bond": "O238–H239", "length_angstrom": 0.973, "with_H": {"harmonic": 3580, "anharmonic_fundamental": 3349}, "with_D": {"harmonic": 2606, "anharmonic_fundamental": 2484}}]}, "higher_forms_with_the_passivant": {"charge 0": {"HSE06": [{"eV_higher": 0.05, "net_spin_moment_mu_B": 0, "new_bonds_angstrom": {"Si109–O238": 1.66, "Si110–H237": 1.51, "O238–H239": 0.97}, "broken_bonds_angstrom": {"Si109–Si110": 4.0}}], "r²SCAN": [{"eV_higher": 0.07, "net_spin_moment_mu_B": 0, "new_bonds_angstrom": {"Si109–O238": 1.66, "Si110–H237": 1.51, "O238–H239": 0.97}, "broken_bonds_angstrom": {"Si109–Si110": 4.0}}, {"eV_higher": 0.68, "net_spin_moment_mu_B": 0, "new_bonds_angstrom": {"Si109–H237": 1.5, "Si110–O238": 1.67, "O238–H239": 0.97}, "broken_bonds_angstrom": {"Si109–Si110": 3.72}}]}}, "charges_tried_and_not_held_with_the_passivant": {"r²SCAN": {"+2": "a hole lay in the stack's own filled states, wholly or in part", "+1": "a hole lay in the stack's own filled states, wholly or in part"}}, "run_times": ["r²SCAN relaxation in our DFT code, 13 runs (236 atoms): 60 to 326 s each on 16 vCPUs (AMD EPYC, Intel Xeon).", "search of the defect's forms with the learned potential PET-MAD, 4 runs (236 to 239 atoms): 276 to 589 s each on 16 vCPUs (AMD EPYC, Intel Xeon).", "r²SCAN single point with a search for lower states in our DFT code, 3 runs (236 atoms): 93 to 426 s each on 16 vCPUs (AMD EPYC, Intel Xeon).", "r²SCAN rough single points on the proposed forms in our DFT code, 7 runs (236 to 239 atoms): 44 to 284 s each on 16 vCPUs (AMD EPYC, AMD EPYC 9755, Intel Xeon, Intel Xeon 6975P-C, Intel Xeon Platinum 8488C).", "relaxations with a learned potential, and not DFT, 6 runs (236 to 239 atoms): 3 to 12 s each on one shared H100.", "HSE06 relaxation in our DFT code (236 atoms): 245 s on 16 vCPUs (AMD EPYC).", "HSE06 single point with a search for lower states in our DFT code, 3 runs (236 atoms): 27 to 29 s each on one H200.", "HSE06 relaxation in our DFT code, 3 runs (236 atoms): 20 to 39 s each on one H200.", "HISS single point with a search for lower states in our DFT code, 3 runs (236 atoms): 41 to 48 s each on one H200.", "TASK single point with a search for lower states in our DFT code, 3 runs (236 atoms): 90 to 358 s each on 16 vCPUs (AMD EPYC, Intel Xeon).", "r²SCAN relaxation in our DFT code, 9 runs (239 atoms): 11 to 23 s each on one H100.", "r²SCAN single point with a search for lower states in our DFT code (239 atoms): 12 s on one H100.", "HSE06 relaxation in our DFT code, 2 runs (239 atoms): 16 to 18 s each on one H100.", "HSE06 single point with a search for lower states in our DFT code (239 atoms): 36 s on one H100.", "HISS single point with a search for lower states in our DFT code (239 atoms): 72 s on one H100.", "r²SCAN displacements of hydrogen in our DFT code (239 atoms): 920 s on 16 vCPUs (Intel Xeon Platinum 8488C)."]}